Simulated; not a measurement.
{"formula": "LaMg4Ge2", "space_group": "P4_2/mnm", "property": "relaxed structure and formation energy", "method": {"name": "r²SCAN", "program": "dft", "known_error": "On alloys and other crystals with few anions or none in our tests, it missed measured formation enthalpies by 0.05 eV per atom and volumes by 1.5% on average. Its competing phases and elements may have used any of our builds. Put on one zero, their energies agreed within 0.13 meV per atom in nine of ten, but about one magnetic run in fifty ended in another state."}, "notes": ["A learned potential took the relaxation's first steps, and DFT finished it. No distortion of lower symmetry was looked for, except any that an order of spins or orbitals brings, so the crystal may be unstable against one.", "The hull is built from a list of measured and predicted phases of these elements, in the same method. Most of those were relaxed by a learned potential and then loosely by DFT, which in a few left the potential's cell as it was.", "The states at the Fermi level are averaged over about 0.1 eV.", "The formation energy is relative to double hcp La, hcp Mg and diamond Ge.", "Our list of phases has no other structure of this formula, so none was compared."], "structure": {"cell": {"a": 8.524, "c": 4.297}, "sites": [["La", "2a", 0, 0, 0], ["Mg", "8i", 0.1603, 0.5912, 0], ["Ge", "4f", 0.2963, 0.2963, 0]], "relaxed_in": "r²SCAN", "before_relaxation": {"source": "a calculated one from the Alexandria database", "space_group": "P4_2/mnm", "cell": {"a": 8.546, "c": 4.32}, "sites": [["La", "2a", 0, 0, 0], ["Mg", "8i", 0.1598, 0.5928, 0], ["Ge", "4f", 0.2985, 0.2985, 0]]}}, "values": {"formation_energy_eV_per_atom": -0.445, "energy_above_hull_meV_per_atom": 34, "cohesive_energy_eV_per_atom": 3.09, "band_gap_eV": 0.0, "states_at_fermi_level_per_eV_per_atom": 0.29, "unenhanced_sommerfeld_coefficient_mJ_per_K2_per_mol_of_atoms": 0.69, "density_g_per_cm3": 4.06, "volume_Å3_per_atom": 22.3, "magnetic_order": "none", "dimensions_of_bonding": 3, "is_polar": false, "nearest_neighbours_Å": {"Mg–Ge": 2.77, "La–Ge": 3.26}, "neighbours": {"La": "6 Ge (4 at 3.26 and 2 at 3.57 Å) and 12 Mg (8 at 3.69 and 4 at 3.74 Å)", "Mg": "3 Ge (1 at 2.77 and 2 at 2.79 Å), 6 Mg (1 at 3.00, 4 at 3.09 and 1 at 3.14 Å) and 3 La (2 at 3.69 and 1 at 3.74 Å)", "Ge": "6 Mg (2 at 2.77 and 4 at 2.79 Å) and 3 La (2 at 3.26 and 1 at 3.57 Å)"}, "lowest_mixture_of_other_formulas": [{"formula": "La4Mg7Ge6", "space_group": "C2/m", "share_of_atoms": 0.607, "formation_energy_eV_per_atom": -0.665}, {"formula": "Mg2Ge", "space_group": "Fm-3m", "share_of_atoms": 0.214, "formation_energy_eV_per_atom": -0.351, "structure_is_from": "the Materials Project"}, {"formula": "Mg", "share_of_atoms": 0.179}], "energy_above_that_mixture_meV_per_atom": 34}, "notes_on_the_results": {"notes": ["The relaxed crystal is itself among the listed phases, one from Alexandria.", "No lower state came from starting with parallel or opposed spins.", "Its electrons could fill whole bands, but these overlap the next by at least 1.54 eV."]}, "run_times": {"relaxation_and_ground_state": ["The learned potential PET-MAD, first guess at the structure, which DFT may not use (14 atoms): 11 s on 4 vCPUs (AMD EPYC).", "r²SCAN single point, 6 runs (14 atoms): from 10 s (108 k-points, light settings) to 21 s (108 k-points, spin-polarised, light settings) on 4 vCPUs (AMD EPYC), summing to 1.7 min.", "r²SCAN single point, 3 runs (spin-polarised, light settings): from 9 s (14 atoms, 108 k-points) to 18 s (28 atoms, 48 k-points) on 16 vCPUs (AMD EPYC), summing to 38 s.", "r²SCAN relaxation (14 atoms, 108 k-points, 5 steps): 10 s on 16 vCPUs (AMD EPYC).", "r²SCAN single point with band energies (14 atoms, 160 k-points, bands at 93 k-points): 16 s on 16 vCPUs (AMD EPYC).", "Together these used 25 vCPU-minutes."]}}